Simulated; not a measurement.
{"material": "amorphous SiO₂/largely crystalline HfO₂ with an oxide layer of 75% La and 25% Sn", "family": "dipole layers between amorphous silica and largely crystalline hafnia", "design": {"dopant": "Sn", "codopant": "La", "share": 75}, "added_cations_1e14_per_cm2": {"La": 5.44, "Sn": 1.81}, "method": "Learned potentials made this structure. NEP89 quenched the two films, and PET-MAD relaxed them, and then, with every mass set to 25 u, melted the middle of the stack at 5000 K, held it at 3200 K for 4.5 ps, cooled it to 1400 K in 9 ps and then to 100 K, and relaxed it. r²SCAN at 500 eV (PAW, Γ point, dipole correction) then relaxed it for up to 12 steps, towards 0.12 eV/Å. Atoms tagged 0 stayed where the potentials put them, and those tagged 2 moved as one body. The undoped stacks' and crystalline oxides' values were calculated beforehand in the DFT code, with the same PAW files. A threshold shift is the vacuum step of a blank, which is the same stack with a layer of HfO₂, less this stack's.", "check_against_measurements": "This method missed its check: for six elements, differences between mean shifts were 0.32 V off, where 0.25 was allowed and predicting no change gives 0.44. That supports a large change's direction, and not its size. The other quantities are unchecked. No measured shift was compared for Sn.", "limits": "There is no silicon channel, gate metal or fixed charge, and the layer was put at the interface by hand. The potentials have no explicit long-range electrostatics. PET-MAD's energies favour large dipoles more than r²SCAN's do, so it probably exaggerates differences between layers. The slab's free faces can set its gap. The melt's height is fixed by an assumed volume for each oxide, which the added thickness mostly repeats.", "note": "This is one small glass. Its step scatters from glass to glass by 0.6 to 1.2 V, depending on the layer, so only the mean of many is a prediction. A state's shares are as the DFT code divides it among the atoms, and another division would give other shares.", "zero_of_the_shifts": "The blank only adds HfO₂ to HfO₂, which should shift nothing, yet its vacuum step lies 0.26 ± 0.05 V from that of the stack with no layer, for an unknown cause. So the zero of these shifts is unsure by about that much, and those from the blank were mostly more negative than the measured ones.", "threshold_shift_of_all_cells_V": {"mean": -0.511, "standard_error": 0.065, "cells": 123, "mean_from_the_stack_with_no_layer": -0.237}, "r2SCAN": {"vacuum_step_hafnia_less_silica_eV": -1.629, "slab_gap_eV": 4.125, "highest_filled_state_shares": {"O": 0.94, "Si": 0.0, "Hf": 0.02, "Sn": 0.01, "La": 0.02}, "lowest_empty_state_shares": {"O": 0.4, "Si": 0.0, "Hf": 0.58, "Sn": 0.02, "La": 0.01}, "threshold_shift_V": -0.148, "largest_force_left_eV_per_angstrom": 0.381, "dopants": {"La": {"effective_coordination_number": 5.46, "oxygen_bond_angstrom": 2.44, "share_of_its_oxygens_on_Si": 0.67, "share_of_its_oxygens_on_Hf": 0.41}, "Sn": {"effective_coordination_number": 5.1, "oxygen_bond_angstrom": 2.026, "share_of_its_oxygens_on_Si": 0.4, "share_of_its_oxygens_on_Hf": 0.5}}, "Si_O_Si_bridges": 37, "oxygens_on_one_Si": 22, "O_O_bonds": 0}, "structure_from_the_learned_potentials": {"cell_angstrom": [10.5, 10.5, 30.0], "elements": "O O Si O Si Si Si O O O O Si O O O O O O O Si O Si O Si O Si Si O O Si O Si O O O O O Si O O Si O Si Si O O Si O O O O Si Si O O O Si O Si O O O O O O O O Si O Si Si O O O O O Hf O O Hf Hf Hf O O Hf O O O O O Hf O O Hf Hf Hf Hf O O O O O Hf O Hf O O O Hf O O O O O O O Hf Hf Hf Hf Hf O Hf Hf O O O O O O Hf O O Hf O O O Hf O O Hf O O O Sn O O O O O La La O La O La Sn O O O La O La O O", "tags": "101011100100100101101010100100100100001110111010000001001110011101100010112121111111211222211212121111211221211222221111112121111111211112211111111111111111111111111", "positions_angstrom": [[3.707, 1.311, 10.034], [4.858, 1.587, 7.684], [6.179, 6.3, 10.148], [4.294, 5.002, 6.763], [8.296, 4.613, 15.219], [7.334, 2.187, 11.922], [3.433, 6.922, 10.021], [9.667, 4.363, 6.167], [8.791, 8.791, 8.31], [0.462, 0.304, 12.091], [9.619, 6.216, 7.83], [8.195, 3.984, 6.788], [6.47, 7.782, 10.639], [8.882, 0.385, 5.216], [7.023, 5.058, 6.432], [0.564, 4.254, 17.457], [2.601, 3.229, 5.951], [8.927, 4.924, 13.773], [7.459, 5.354, 10.53], [2.325, 1.642, 6.052], [6.846, 3.146, 13.082], [7.65, 1.052, 6.062], [3.283, 8.136, 11.047], [9.894, 7.629, 8.567], [4.641, 5.936, 10.687], [5.708, 5.776, 7.02], [1.197, 8.036, 6.291], [1.6, 10.3, 14.719], [0.794, 8.129, 7.888], [0.125, 5.529, 6.737], [8.803, 9.274, 12.094], [8.999, 10.402, 8.316], [2.305, 1.253, 7.655], [8.04, 2.906, 10.675], [0.942, 1.291, 5.309], [7.701, 0.554, 7.614], [5.988, 5.991, 8.607], [3.509, 1.893, 8.562], [7.466, 8.364, 14.086], [1.044, 5.996, 12.124], [5.074, 1.608, 16.404], [0.524, 9.231, 5.438], [8.989, 8.784, 13.686], [4.378, 1.402, 11.528], [10.215, 7.719, 13.72], [8.339, 3.732, 8.385], [4.203, 7.525, 15.35], [3.242, 3.494, 8.571], [4.696, 9.592, 7.128], [5.389, 7.23, 6.358], [7.774, 2.646, 6.009], [4.857, 0.524, 6.426], [4.173, 8.086, 7.035], [10.058, 4.706, 10.253], [3.883, 7.493, 8.529], [3.593, 0.827, 5.443], [8.5, 4.246, 9.932], [8.601, 1.256, 12.403], [0.589, 5.957, 10.578], [1.544, 5.079, 7.397], [6.196, 0.616, 5.528], [5.703, 7.562, 16.072], [6.565, 1.288, 15.837], [10.23, 7.297, 10.123], [0.556, 6.672, 5.67], [9.235, 0.291, 9.898], [2.051, 6.04, 9.848], [10.387, 0.167, 5.796], [2.803, 8.039, 6.175], [2.924, 4.26, 7.166], [9.474, 0.153, 11.512], [10.269, 0.291, 7.406], [5.03, 2.835, 21.362], [8.442, 0.935, 21.965], [6.015, 4.52, 22.96], [4.936, 5.377, 17.971], [1.74, 6.267, 23.937], [4.901, 6.379, 21.341], [7.534, 4.437, 18.161], [1.044, 5.98, 20.38], [6.681, 6.118, 17.202], [1.491, 9.562, 16.549], [8.767, 3.122, 15.736], [0.318, 7.819, 20.753], [9.425, 1.018, 23.715], [7.481, 2.687, 20.396], [0.442, 1.104, 20.06], [6.013, 1.02, 22.968], [8.211, 2.768, 24.062], [3.07, 8.018, 23.899], [6.903, 6.273, 22.342], [3.946, 0.072, 12.321], [9.243, 10.025, 14.753], [1.74, 9.764, 23.941], [4.019, 8.098, 22.11], [6.904, 2.769, 22.343], [0.763, 2.43, 18.433], [8.209, 6.262, 24.058], [7.48, 6.161, 20.381], [9.753, 6.233, 19.095], [3.912, 5.927, 15.087], [9.758, 9.576, 19.406], [9.427, 4.518, 23.702], [4.518, 0.24, 17.127], [4.334, 2.929, 19.298], [3.066, 1.016, 23.888], [10.489, 2.76, 22.999], [7.402, 9.688, 20.365], [6.904, 9.77, 22.346], [8.383, 4.485, 21.993], [2.435, 6.175, 22.016], [8.209, 9.764, 24.068], [10.488, 6.266, 23.002], [10.487, 9.764, 23.01], [6.013, 8.02, 22.969], [0.7, 4.513, 24.775], [4.0, 4.505, 22.137], [4.018, 1.076, 22.102], [4.132, 9.758, 18.865], [8.658, 4.39, 19.9], [3.999, 6.502, 19.296], [0.702, 1.145, 16.92], [9.425, 8.018, 23.711], [8.612, 7.942, 19.857], [3.068, 4.52, 23.887], [8.772, 5.858, 16.233], [2.754, 2.814, 18.195], [4.938, 9.775, 21.522], [2.044, 6.308, 18.677], [6.694, 4.784, 15.499], [7.643, 2.523, 17.318], [3.96, 1.033, 19.938], [0.7, 1.018, 24.784], [8.756, 0.819, 19.868], [3.093, 8.27, 20.262], [1.116, 3.78, 14.291], [0.172, 4.214, 20.342], [1.739, 2.765, 23.935], [0.699, 8.013, 24.782], [8.371, 7.974, 21.988], [1.143, 9.612, 20.284], [3.495, 4.593, 20.144], [2.4, 9.949, 22.017], [2.701, 2.776, 22.143], [0.262, 5.65, 13.872], [6.078, 1.192, 11.447], [2.148, 9.846, 18.531], [4.194, 2.562, 15.46], [5.118, 8.072, 18.709], [4.234, 8.263, 13.9], [4.98, 4.192, 13.625], [5.841, 9.035, 12.328], [5.565, 2.549, 17.742], [0.092, 1.574, 14.405], [9.234, 2.598, 18.686], [2.097, 9.088, 12.744], [0.031, 6.274, 17.211], [0.09, 8.278, 16.993], [3.1, 8.299, 16.313], [7.803, 0.646, 18.06], [7.425, 9.45, 16.322], [4.042, 2.792, 12.221], [2.572, 4.304, 16.171], [7.738, 7.7, 18.0], [1.158, 6.176, 15.563]]}, "structure_after_r2SCAN": {"cell_angstrom": [10.5, 10.5, 30.0], "elements": "O O Si O Si Si Si O O O O Si O O O O O O O Si O Si O Si O Si Si O O Si O Si O O O O O Si O O Si O Si Si O O Si O O O O Si Si O O O Si O Si O O O O O O O O Si O Si Si O O O O O Hf O O Hf Hf Hf O O Hf O O O O O Hf O O Hf Hf Hf Hf O O O O O Hf O Hf O O O Hf O O O O O O O Hf Hf Hf Hf Hf O Hf Hf O O O O O O Hf O O Hf O O O Hf O O Hf O O O Sn O O O O O La La O La O La Sn O O O La O La O O", "tags": "101011100100100101101010100100100100001110111010000001001110011101100010112121111111211222211212121111211221211222221111112121111111211112211111111111111111111111111", "positions_angstrom": [[3.592, 1.237, 9.997], [4.858, 1.587, 7.684], [6.21, 6.367, 10.125], [4.294, 5.002, 6.763], [7.704, 4.465, 14.871], [7.064, 2.269, 11.894], [3.424, 6.951, 10.013], [9.667, 4.363, 6.167], [8.791, 8.791, 8.31], [0.193, 0.472, 12.066], [9.619, 6.216, 7.83], [8.195, 3.984, 6.788], [6.417, 7.85, 10.609], [8.882, 0.385, 5.216], [7.023, 5.058, 6.432], [-0.078, 3.904, 17.134], [2.601, 3.229, 5.951], [8.54, 4.836, 13.537], [7.498, 5.438, 10.494], [2.325, 1.642, 6.052], [6.464, 3.316, 12.921], [7.65, 1.052, 6.062], [3.297, 8.179, 11.023], [9.894, 7.629, 8.567], [4.66, 5.974, 10.718], [5.708, 5.776, 7.02], [1.197, 8.036, 6.291], [1.178, 10.144, 14.562], [0.794, 8.129, 7.888], [0.125, 5.529, 6.737], [8.644, 9.304, 12.043], [8.999, 10.402, 8.316], [2.305, 1.253, 7.655], [7.884, 2.944, 10.672], [0.942, 1.291, 5.309], [7.701, 0.554, 7.614], [5.988, 5.991, 8.607], [3.509, 1.893, 8.562], [7.102, 8.305, 13.867], [0.962, 5.967, 12.136], [4.422, 1.37, 16.04], [0.524, 9.231, 5.438], [8.671, 8.664, 13.578], [4.141, 1.457, 11.516], [9.841, 7.549, 13.571], [8.339, 3.732, 8.385], [3.601, 7.479, 15.219], [3.242, 3.494, 8.571], [4.696, 9.592, 7.128], [5.389, 7.23, 6.358], [7.774, 2.646, 6.009], [4.857, 0.524, 6.426], [4.173, 8.086, 7.035], [10.033, 4.678, 10.254], [3.883, 7.493, 8.529], [3.593, 0.827, 5.443], [8.462, 4.247, 9.933], [8.278, 1.275, 12.423], [0.57, 5.929, 10.578], [1.544, 5.079, 7.397], [6.196, 0.616, 5.528], [5.118, 7.478, 15.879], [5.933, 1.092, 15.49], [10.241, 7.292, 10.121], [0.556, 6.672, 5.67], [9.109, 0.346, 9.885], [2.059, 6.04, 9.887], [10.387, 0.167, 5.796], [2.803, 8.039, 6.175], [2.924, 4.26, 7.166], [9.215, 0.228, 11.504], [10.269, 0.291, 7.406], [4.258, 2.357, 21.104], [7.684, 0.62, 21.67], [5.253, 4.13, 22.664], [4.153, 5.224, 17.501], [0.978, 5.877, 23.641], [4.137, 5.987, 21.084], [6.773, 4.165, 17.848], [0.247, 5.674, 20.157], [5.991, 5.886, 16.908], [0.494, 9.356, 16.248], [8.078, 2.961, 15.42], [-0.484, 7.519, 20.479], [8.664, 0.628, 23.418], [6.664, 2.356, 20.074], [-0.312, 0.793, 19.797], [5.252, 0.63, 22.671], [7.45, 2.378, 23.765], [2.308, 7.628, 23.602], [6.141, 5.883, 22.046], [3.645, 0.177, 12.345], [9.01, 9.746, 14.797], [0.979, 9.374, 23.644], [3.245, 7.716, 21.802], [6.142, 2.379, 22.046], [0.057, 2.172, 18.191], [7.448, 5.872, 23.761], [6.715, 5.818, 20.096], [9.002, 5.876, 18.848], [3.307, 5.913, 14.787], [8.999, 9.279, 19.107], [8.665, 4.128, 23.406], [3.928, -0.006, 16.759], [3.666, 2.349, 19.019], [2.304, 0.626, 23.592], [9.727, 2.37, 22.702], [6.683, 9.36, 20.092], [6.142, 9.38, 22.049], [7.623, 4.107, 21.697], [1.673, 5.734, 21.711], [7.447, 9.374, 23.772], [9.726, 5.876, 22.705], [9.726, 9.374, 22.714], [5.251, 7.63, 22.673], [-0.061, 4.123, 24.478], [3.252, 4.077, 21.823], [3.256, 0.641, 21.804], [3.271, 9.275, 18.189], [7.892, 4.071, 19.609], [3.28, 6.112, 19.048], [-0.124, 0.84, 16.703], [8.664, 7.628, 23.414], [7.893, 7.634, 19.607], [2.306, 4.13, 23.59], [8.14, 5.619, 16.0], [2.055, 2.406, 17.95], [4.18, 9.378, 21.352], [1.312, 5.863, 18.461], [6.095, 4.776, 15.092], [6.958, 2.285, 16.987], [3.229, 0.454, 19.572], [-0.062, 0.628, 24.488], [8.028, 0.525, 19.588], [2.282, 7.849, 19.954], [0.685, 3.676, 14.1], [-0.582, 3.892, 20.087], [0.977, 2.375, 23.639], [-0.063, 7.623, 24.486], [7.602, 7.597, 21.708], [0.395, 9.298, 19.976], [3.008, 4.134, 19.777], [1.627, 9.555, 21.726], [1.922, 2.387, 21.832], [-0.115, 5.531, 13.728], [5.826, 1.254, 11.443], [1.254, 9.512, 18.181], [3.488, 2.345, 15.196], [4.405, 7.721, 18.544], [3.681, 8.331, 13.841], [4.565, 4.595, 13.092], [5.42, 9.048, 12.234], [4.878, 2.294, 17.422], [-0.28, 1.593, 14.286], [8.508, 2.344, 18.418], [1.763, 9.151, 12.594], [-0.622, 5.93, 17.005], [-0.758, 7.928, 16.788], [2.514, 8.174, 16.322], [7.104, 0.407, 17.774], [6.986, 9.172, 16.19], [3.722, 2.9, 12.028], [2.184, 4.164, 16.06], [7.034, 7.406, 17.777], [0.66, 5.997, 15.49]]}, "run_times": ["melt and quench of 2 cells with the learned potential PET-MAD, 64 runs (165 atoms): 2,073 to 5,273 s each on 4 vCPUs (AMD EPYC, Intel Xeon).", "r²SCAN relaxation, 128 runs (165 atoms): 131 to 2,076 s each on 16 vCPUs (AMD EPYC, Intel Xeon).", "HSE06 single point, 4 runs (165 atoms): 405 to 463 s each on 16 vCPUs (AMD EPYC)."]}